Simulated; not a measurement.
{"formula": "Rb4Hg3F10", "space_group": "I4/mmm", "property": "band gap", "method": {"name": "HSE06, without phonons or spin–orbit coupling, but for the values that name the coupling", "program": "dft", "known_error": "In our tests on 150 semiconductors to which it gave 1 to 4 eV, HSE06 missed the measured gap by 0.3 eV on average, and was up to about 1 eV too narrow in ionic ones."}, "notes": ["HSE06's band edges were sought on its k-mesh, at points where the ground state's bands lie at or near their edges, and where its own levels pointed to a narrower gap. So a place that symmetry doesn't fix is usually taken from those bands, and is only rough.", "The change that spin–orbit coupling makes to the gap is from HSE06 made self-consistent with it.", "In our tests on 16 gaps under 4 eV, HSE06 with the coupling was 0.2 eV narrower than measured on average, and it can be 1 eV narrower in an ionic crystal.", "Coordinates of k are in the reciprocal axes of the conventional cell."], "values": {"band_gap_eV": 2.7, "gap_type": "indirect", "valence_top_at": "zone-boundary point k = (0.5, 0.5, 0)", "conduction_bottom_at": "Γ", "least_direct_gap_eV": 4.48, "least_direct_gap_at": "near k = (0.19, 0, 0.11)", "band_gap_with_spin_orbit_eV": 2.58, "least_direct_gap_with_spin_orbit_eV": 4.34}, "structure": {"cell": {"a": 4.559, "c": 31.697}, "sites": [["Rb", "4e", 0, 0, 0.2989], ["Rb", "4e", 0, 0, 0.4304], ["Hg", "2a", 0, 0, 0], ["Hg", "4e", 0, 0, 0.1431], ["F", "4c", 0, 0.5, 0], ["F", "4e", 0, 0, 0.0714], ["F", "4e", 0, 0, 0.2136], ["F", "8g", 0, 0.5, 0.1397]], "relaxed_in": "r²SCAN", "starting_structure": "a calculated one from the Alexandria database"}, "ground_state": {"method": "r²SCAN", "program": "dft", "energy_above_hull_meV_per_atom": 6, "band_gap_eV": 1.5, "band_gap_with_spin_orbit_eV": 1.39, "magnetic_order": "none"}, "run_times": {"this_property": ["HSE06 single point with band energies, 2 runs (17 atoms, 25 k-points): 12 s (bands at 2 k-points) and 16 s (bands at 6 k-points) on 16 vCPUs (AMD EPYC).", "HSE06+SOC single point with band energies (17 atoms, 25 k-points, bands at 2 k-points): 70 s on 32 vCPUs (AMD EPYC).", "Together these used 45 vCPU-minutes."]}}